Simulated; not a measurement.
{"formula": "NiCo2O4", "space_group": "Imma", "property": "band gap", "method": {"name": "HSE06, without phonons or spin–orbit coupling", "program": "dft", "known_error": "In our tests on 44 magnetic insulators of 3d metals, HSE06 missed the measured gap, mostly an edge of absorption, by 0.7 eV on average, and was usually too wide."}, "notes": ["The least direct gap is taken within one spin.", "HSE06's band edges were sought on its k-mesh, at points where the ground state's bands lie at or near their edges, and where its own levels pointed to a narrower gap. So a place that symmetry doesn't fix is usually taken from those bands, and is only rough.", "HSE06 can hold up moments and open a false gap in a compound that is really a metal, as many with one d electron or a mixed valence are.", "Coordinates of k are in the reciprocal axes of the conventional cell.", "The remaining notes are on the crystal's structure and ground state.", "r²SCAN+U can choose the wrong magnetic order, or give one to a crystal that really has none."], "caution": "The crystal's structure or ground state is in some doubt; see the notes after the results.", "structure": {"cell": {"a": 5.718, "b": 5.698, "c": 8.297}, "sites": [["Ni", "4c", 0.25, 0.25, 0.25], ["Co", "4a", 0, 0, 0], ["Co", "4e", 0, 0.25, 0.6297], ["O", "8h", 0, 0.0237, 0.229], ["O", "8i", 0.2227, 0.25, 0.0036]], "relaxed_in": "r²SCAN+U (U = 2.4 eV on Ni and 2.3 eV on Co)", "starting_structure": "a calculated one from the Materials Project"}, "values": {"band_gap_eV": 0.84, "gap_type": "indirect", "valence_top_at": "Γ", "conduction_bottom_at": "near k = (0.38, 0.5, 0.47)", "least_direct_gap_eV": 1.31, "least_direct_gap_at": "near k = (0.36, 0.5, 0.5)", "sizes_of_the_largest_moments_within_atomic_spheres_μB": {"Co": 2.46, "Ni": 0.99, "O": 0.13}}, "ground_state": {"method": "r²SCAN+U", "program": "dft", "energy_above_hull_meV_per_atom": 32, "band_gap_eV": 0.0, "magnetic_order": "ferromagnetic"}, "notes_on_the_results": {"notes": ["Both edges belong to the majority spin.", "The structure was relaxed as a metal's, since r²SCAN+U leaves it no gap.", "The remaining notes are on the crystal's structure and ground state.", "Another structure of this formula, one from the Materials Project in space group Imma too but with its atoms arranged differently, lies 12 meV per atom below the crystal.", "The crystal comes out as a metal with its U, which suits insulators: a U favours moments, and an order of charges or orbitals that would open a gap can be missed."]}, "run_times": {"this_property": ["HSE06 single point with band energies, 4 runs (14 atoms, 5×5×5 k-mesh, spin-polarised): from 70 s to 94 s (both of those: bands at 9 k-points) on 16 vCPUs, summing to 5.3 min.", "PBEsol+U single point, 2 runs (14 atoms, 16 k-points, spin-polarised): 6 s each on 4 vCPUs (AMD EPYC).", "PBEsol+U search for the lowest filling of the orbitals (14 atoms, 16 k-points, spin-polarised, light settings): 42 s on 4 vCPUs (AMD EPYC).", "Together these used 89 vCPU-minutes."]}}